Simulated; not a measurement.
{"material": "Cd₀.₅₆₂₅Mg₀.₄₃₇₅Se₀.₆₈₇₅Te₀.₃₁₂₅/AlSb on AlSb(110)", "family": "junctions between semiconductors of different families", "design": {"substrate": "AlSb", "face": "110", "first": "Cd0.5625Mg0.4375Se0.6875Te0.3125", "second": "AlSb"}, "junction": "Cd₀.₅₆₂₅Mg₀.₄₃₇₅Se₀.₆₈₇₅Te₀.₃₁₂₅/AlSb on AlSb(110)", "substrate": "AlSb", "face": "110", "method": "VASP. Each layer is strained to the substrate's lattice and relaxed in r²SCAN+rVV10. Its band edges are HSE06's, plus the shift that spin–orbit coupling gives the valence edge in r²SCAN. A superlattice of the two, relaxed in r²SCAN, lines them up. An alloy's conduction edge is the centre of its lowest unfolded valley. Its valence edge comes from the centre of its cell's three top levels, split again by the standard three-band formula, with its parents' calculated splitting under this strain and the cell's own strength of spin–orbit coupling.", "check_against_measurements": {"summary": "Against 14 measured junctions between families, the barrier for holes missed by 0.38 eV on average and by up to 0.75. Ten have germanium or its tin alloy as one side, six of them from one laboratory, and all ten steps came out too large in size. Only two join a III–V to a II–VI, and both came out about 0.2 eV too small. The other two, with silicon and copper chloride, came out 0.6 eV too small, and silicon-rich layers were left out of these rules after that was seen. Ten were measured on (001), where the offset depends on the interface's make-up, and all were calculated on (110). Barriers for electrons missed by 0.34 on average, their changes were no better than predicting none, and the gaps weren't scored.", "properties": {"barrier for holes": {"bar": "missed, with values 0.38 eV off on average against a bar of 0.34, though its error in a change is 0.17 where predicting no change has 0.49", "least_change_taken_as_resolved": "0.65 eV"}}, "failed": {"barrier for electrons": "an error in a change of 0.34 eV, against a bar of 0.17 and 0.33 for predicting no change"}}, "limits": "The atoms are at rest and the interfaces abrupt. Each layer is taken as coherent and uniform, whether or not it could be grown so. This method's gaps are mostly too small, by up to about 0.3 eV in cubic III–V compounds, 0.5 in cubic II–VI ones and 0.9 in ZnO, so it can close a narrow gap that is really open. Real interfaces between families mix and dope each other, which is left out. Against the centre of the top levels in cells of 256 atoms, in r²SCAN without spin–orbit coupling, an alloy's valence edge was mostly within 0.04 eV, but up to 0.12 too low in alloys of very unlike anions, whose highest, partly localised level lay up to 0.18 above it. The small cell also mixes the valleys, so the conduction edge can lie 0.3 eV above the cell's lowest level, and is then uncertain by about 0.1.", "definition": "A barrier is the step in energy that a carrier meets in passing from the first layer into the second, as the mean of the superlattice's two interfaces. For electrons it is the second layer's conduction edge less the first's, and for holes the first layer's valence edge less the second's.", "barriers_eV": {"HSE06": {"electrons": 0.896, "holes": -1.19}, "HSE06 with spin–orbit coupling": {"electrons": 0.896, "holes": -1.216}}, "alignment_as_calculated": "of type II, with electrons in the first layer and holes in the second, whose edges lie 0.65 eV apart (within the method's error of touching)", "first_layer": {"material": "Cd0.5625Mg0.4375Se0.6875Te0.3125", "cell": "one special quasirandom structure of 32 atoms", "unstrained_a_by_Vegards_law_A": 6.179, "mean_strain_in_plane_percent": -0.23, "strain_along_growth_axis_percent": 0.18, "mean_tensile_stress_in_plane_GPa": -0.1, "mean_bond_lengths_A": {"Cd–Se": 2.664, "Cd–Te": 2.797, "Mg–Se": 2.584, "Mg–Te": 2.758}, "band_gap_eV": {"HSE06": 2.042, "HSE06 with spin–orbit coupling": 1.863}, "HSE06_valleys_above_conduction_edge_eV": {"Γ": [0.0], "L": [1.49, 1.49, 1.45, 1.41], "X": [1.62, 1.63, 1.58], "Δ": [1.75, 1.76, 1.71]}, "splitting_of_top_two_valence_bands_from_its_parents_under_this_strain_eV": 0.014, "small_cells_own_highest_level_above_the_valence_edge_eV": 0.056, "structure_before_relaxing": {"cell_A": [[8.719, 0.0, 0.0], [0.0, 12.33, 0.0], [0.0, 0.0, 8.75]], "symbols": ["Cd", "Se", "Cd", "Se", "Cd", "Se", "Mg", "Se", "Cd", "Te", "Cd", "Te", "Mg", "Te", "Mg", "Se", "Cd", "Se", "Cd", "Te", "Mg", "Se", "Mg", "Se", "Mg", "Se", "Cd", "Se", "Mg", "Te", "Cd", "Se"], "positions_A": [[0.0, 0.0, 1.094], [0.0, 1.541, 3.281], [2.18, 3.082, 3.281], [2.18, 4.624, 1.094], [0.0, 0.0, 5.469], [0.0, 1.541, 7.657], [2.18, 3.082, 7.657], [2.18, 4.624, 5.469], [0.0, 6.165, 1.094], [0.0, 7.706, 3.281], [2.18, 9.248, 3.281], [2.18, 10.789, 1.094], [0.0, 6.165, 5.469], [0.0, 7.706, 7.657], [2.18, 9.248, 7.657], [2.18, 10.789, 5.469], [4.359, 0.0, 1.094], [4.359, 1.541, 3.281], [6.539, 3.082, 3.281], [6.539, 4.624, 1.094], [4.359, 0.0, 5.469], [4.359, 1.541, 7.657], [6.539, 3.082, 7.657], [6.539, 4.624, 5.469], [4.359, 6.165, 1.094], [4.359, 7.706, 3.281], [6.539, 9.248, 3.281], [6.539, 10.789, 1.094], [4.359, 6.165, 5.469], [4.359, 7.706, 7.657], [6.539, 9.248, 7.657], [6.539, 10.789, 5.469]]}, "structure_after_relaxing": {"cell_A": [[8.719, 0.0, 0.0], [0.0, 12.33, 0.0], [0.0, 0.0, 8.754]], "symbols": ["Cd", "Se", "Cd", "Se", "Cd", "Se", "Mg", "Se", "Cd", "Te", "Cd", "Te", "Mg", "Te", "Mg", "Se", "Cd", "Se", "Cd", "Te", "Mg", "Se", "Mg", "Se", "Mg", "Se", "Cd", "Se", "Mg", "Te", "Cd", "Se"], "positions_A": [[-0.081, 0.141, 1.081], [0.011, 1.553, 3.326], [2.194, 3.065, 3.292], [2.262, 4.508, 1.05], [0.011, 0.011, 5.489], [0.016, 1.64, 7.619], [2.209, 3.065, 7.633], [2.209, 4.567, 5.508], [0.101, 6.063, 1.072], [-0.014, 7.653, 3.365], [2.276, 9.248, 3.406], [2.188, 10.836, 1.093], [-0.002, 5.9, 5.498], [0.027, 7.715, 7.574], [2.202, 9.374, 7.514], [2.254, 10.905, 5.487], [4.427, 0.175, 1.063], [4.35, 1.511, 3.359], [6.53, 3.015, 3.394], [6.478, 4.53, 1.058], [4.359, 0.056, 5.475], [4.345, 1.588, 7.556], [6.517, 2.965, 7.528], [6.509, 4.58, 5.533], [4.241, 6.163, 1.212], [4.373, 7.608, 3.337], [6.444, 9.323, 3.294], [6.517, 10.876, 1.113], [4.362, 6.028, 5.389], [4.322, 7.652, 7.636], [6.508, 9.394, 7.652], [6.477, 10.913, 5.454]]}}, "second_layer": {"material": "AlSb", "cell": "four atoms", "unstrained_a_by_Vegards_law_A": 6.165, "mean_strain_in_plane_percent": 0.0, "strain_along_growth_axis_percent": -0.0, "mean_tensile_stress_in_plane_GPa": -0.0, "mean_bond_lengths_A": {"Al–Sb": 2.67}, "band_gap_eV": {"HSE06": 1.748, "HSE06 with spin–orbit coupling": 1.543}, "HSE06_valleys_above_conduction_edge_eV": {"Δ": [0.0, 0.0, 0.0], "X": [0.02, 0.02, 0.02], "L": [0.17, 0.17, 0.17, 0.17], "Γ": [0.48]}, "r2SCAN_splitting_of_top_two_valence_bands_eV": 0.0, "structure_before_relaxing": {"cell_A": [[4.359, 0.0, 0.0], [0.0, 6.165, 0.0], [0.0, 0.0, 4.359]], "symbols": ["Al", "Sb", "Al", "Sb"], "positions_A": [[0.0, 0.0, 1.09], [0.0, 1.541, 3.269], [2.18, 3.082, 3.269], [2.18, 4.624, 1.09]]}, "structure_after_relaxing": {"cell_A": [[4.359, 0.0, 0.0], [0.0, 6.165, 0.0], [0.0, 0.0, 4.359]], "symbols": ["Al", "Sb", "Al", "Sb"], "positions_A": [[0.0, 0.0, 1.09], [0.0, 1.541, 3.269], [2.18, 3.082, 3.269], [2.18, 4.624, 1.09]]}}, "superlattice_before_relaxing": {"cell_A": [[8.719, 0.0, 0.0], [0.0, 12.33, 0.0], [0.0, 0.0, 34.945]], "symbols": ["Cd", "Se", "Cd", "Se", "Cd", "Se", "Mg", "Se", "Cd", "Te", "Cd", "Te", "Mg", "Te", "Mg", "Se", "Cd", "Se", "Cd", "Te", "Mg", "Se", "Mg", "Se", "Mg", "Se", "Cd", "Se", "Mg", "Te", "Cd", "Se", "Cd", "Se", "Cd", "Se", "Cd", "Se", "Mg", "Se", "Cd", "Te", "Cd", "Te", "Mg", "Te", "Mg", "Se", "Cd", "Se", "Cd", "Te", "Mg", "Se", "Mg", "Se", "Mg", "Se", "Cd", "Se", "Mg", "Te", "Cd", "Se", "Al", "Sb", "Al", "Sb", "Al", "Sb", "Al", "Sb", "Al", "Sb", "Al", "Sb", "Al", "Sb", "Al", "Sb", "Al", "Sb", "Al", "Sb", "Al", "Sb", "Al", "Sb", "Al", "Sb", "Al", "Sb", "Al", "Sb", "Al", "Sb", "Al", "Sb", "Al", "Sb", "Al", "Sb", "Al", "Sb", "Al", "Sb", "Al", "Sb", "Al", "Sb", "Al", "Sb", "Al", "Sb", "Al", "Sb", "Al", "Sb", "Al", "Sb", "Al", "Sb", "Al", "Sb", "Al", "Sb", "Al", "Sb"], "positions_A": [[8.637, 0.141, 1.081], [0.011, 1.553, 3.326], [2.194, 3.065, 3.292], [2.262, 4.508, 1.05], [0.011, 0.011, 5.489], [0.016, 1.64, 7.619], [2.209, 3.065, 7.633], [2.209, 4.567, 5.508], [0.101, 6.063, 1.072], [8.704, 7.653, 3.365], [2.276, 9.248, 3.406], [2.188, 10.836, 1.093], [8.717, 5.9, 5.498], [0.027, 7.715, 7.574], [2.202, 9.374, 7.514], [2.254, 10.905, 5.487], [4.427, 0.175, 1.063], [4.35, 1.511, 3.359], [6.53, 3.015, 3.394], [6.478, 4.53, 1.058], [4.359, 0.056, 5.475], [4.345, 1.588, 7.556], [6.517, 2.965, 7.528], [6.509, 4.58, 5.533], [4.241, 6.163, 1.212], [4.373, 7.608, 3.337], [6.444, 9.323, 3.294], [6.517, 10.876, 1.113], [4.362, 6.028, 5.389], [4.322, 7.652, 7.636], [6.508, 9.394, 7.652], [6.477, 10.913, 5.454], [8.637, 0.141, 9.835], [0.011, 1.553, 12.08], [2.194, 3.065, 12.046], [2.262, 4.508, 9.804], [0.011, 0.011, 14.242], [0.016, 1.64, 16.372], [2.209, 3.065, 16.387], [2.209, 4.567, 14.262], [0.101, 6.063, 9.826], [8.704, 7.653, 12.119], [2.276, 9.248, 12.16], [2.188, 10.836, 9.847], [8.717, 5.9, 14.252], [0.027, 7.715, 16.328], [2.202, 9.374, 16.268], [2.254, 10.905, 14.241], [4.427, 0.175, 9.817], [4.35, 1.511, 12.113], [6.53, 3.015, 12.148], [6.478, 4.53, 9.812], [4.359, 0.056, 14.229], [4.345, 1.588, 16.31], [6.517, 2.965, 16.282], [6.509, 4.58, 14.286], [4.241, 6.163, 9.965], [4.373, 7.608, 12.091], [6.444, 9.323, 12.048], [6.517, 10.876, 9.867], [4.362, 6.028, 14.142], [4.322, 7.652, 16.39], [6.508, 9.394, 16.406], [6.477, 10.913, 14.207], [8.719, 0.0, 18.597], [8.719, 1.541, 20.777], [2.18, 3.082, 20.777], [2.18, 4.624, 18.597], [8.719, 0.0, 22.957], [8.719, 1.541, 25.136], [2.18, 3.082, 25.136], [2.18, 4.624, 22.957], [8.719, 0.0, 27.316], [8.719, 1.541, 29.496], [2.18, 3.082, 29.496], [2.18, 4.624, 27.316], [8.719, 0.0, 31.675], [8.719, 1.541, 33.855], [2.18, 3.082, 33.855], [2.18, 4.624, 31.675], [8.719, 6.165, 18.597], [8.719, 7.706, 20.777], [2.18, 9.248, 20.777], [2.18, 10.789, 18.597], [8.719, 6.165, 22.957], [8.719, 7.706, 25.136], [2.18, 9.248, 25.136], [2.18, 10.789, 22.957], [8.719, 6.165, 27.316], [8.719, 7.706, 29.496], [2.18, 9.248, 29.496], [2.18, 10.789, 27.316], [8.719, 6.165, 31.675], [8.719, 7.706, 33.855], [2.18, 9.248, 33.855], [2.18, 10.789, 31.675], [4.359, 0.0, 18.597], [4.359, 1.541, 20.777], [6.539, 3.082, 20.777], [6.539, 4.624, 18.597], [4.359, 0.0, 22.957], [4.359, 1.541, 25.136], [6.539, 3.082, 25.136], [6.539, 4.624, 22.957], [4.359, 0.0, 27.316], [4.359, 1.541, 29.496], [6.539, 3.082, 29.496], [6.539, 4.624, 27.316], [4.359, 0.0, 31.675], [4.359, 1.541, 33.855], [6.539, 3.082, 33.855], [6.539, 4.624, 31.675], [4.359, 6.165, 18.597], [4.359, 7.706, 20.777], [6.539, 9.248, 20.777], [6.539, 10.789, 18.597], [4.359, 6.165, 22.957], [4.359, 7.706, 25.136], [6.539, 9.248, 25.136], [6.539, 10.789, 22.957], [4.359, 6.165, 27.316], [4.359, 7.706, 29.496], [6.539, 9.248, 29.496], [6.539, 10.789, 27.316], [4.359, 6.165, 31.675], [4.359, 7.706, 33.855], [6.539, 9.248, 33.855], [6.539, 10.789, 31.675]]}, "superlattice_after_relaxing": {"cell_A": [[8.719, 0.0, 0.0], [0.0, 12.33, 0.0], [0.0, 0.0, 34.945]], "symbols": ["Cd", "Se", "Cd", "Se", "Cd", "Se", "Mg", "Se", "Cd", "Te", "Cd", "Te", "Mg", "Te", "Mg", "Se", "Cd", "Se", "Cd", "Te", "Mg", "Se", "Mg", "Se", "Mg", "Se", "Cd", "Se", "Mg", "Te", "Cd", "Se", "Cd", "Se", "Cd", "Se", "Cd", "Se", "Mg", "Se", "Cd", "Te", "Cd", "Te", "Mg", "Te", "Mg", "Se", "Cd", "Se", "Cd", "Te", "Mg", "Se", "Mg", "Se", "Mg", "Se", "Cd", "Se", "Mg", "Te", "Cd", "Se", "Al", "Sb", "Al", "Sb", "Al", "Sb", "Al", "Sb", "Al", "Sb", "Al", "Sb", "Al", "Sb", "Al", "Sb", "Al", "Sb", "Al", "Sb", "Al", "Sb", "Al", "Sb", "Al", "Sb", "Al", "Sb", "Al", "Sb", "Al", "Sb", "Al", "Sb", "Al", "Sb", "Al", "Sb", "Al", "Sb", "Al", "Sb", "Al", "Sb", "Al", "Sb", "Al", "Sb", "Al", "Sb", "Al", "Sb", "Al", "Sb", "Al", "Sb", "Al", "Sb", "Al", "Sb", "Al", "Sb", "Al", "Sb"], "positions_A": [[8.622, -0.003, 1.031], [0.005, 1.357, 3.334], [2.19, 2.861, 3.276], [2.223, 4.457, 1.072], [0.007, -0.151, 5.52], [0.013, 1.471, 7.653], [2.212, 2.879, 7.643], [2.209, 4.362, 5.504], [0.098, 6.13, 0.91], [8.712, 7.449, 3.396], [2.272, 9.048, 3.429], [2.193, 10.662, 1.109], [8.715, 5.691, 5.516], [0.031, 7.524, 7.586], [2.202, 9.194, 7.514], [2.254, 10.734, 5.493], [4.452, 0.036, 1.038], [4.356, 1.321, 3.387], [6.531, 2.83, 3.352], [6.493, 4.51, 1.083], [4.358, -0.118, 5.514], [4.35, 1.41, 7.596], [6.517, 2.796, 7.539], [6.507, 4.379, 5.518], [4.219, 6.132, 1.155], [4.368, 7.415, 3.38], [6.453, 9.104, 3.307], [6.522, 10.627, 1.077], [4.36, 5.826, 5.411], [4.316, 7.464, 7.647], [6.507, 9.207, 7.63], [6.472, 10.739, 5.436], [8.641, -0.034, 9.869], [0.011, 1.377, 12.121], [2.195, 2.885, 12.03], [2.25, 4.337, 9.799], [0.002, -0.177, 14.278], [0.006, 1.461, 16.455], [2.203, 2.918, 16.388], [2.213, 4.376, 14.247], [0.091, 5.906, 9.868], [8.705, 7.461, 12.193], [2.276, 9.069, 12.179], [2.188, 10.647, 9.856], [8.714, 5.699, 14.325], [0.019, 7.56, 16.395], [2.186, 9.286, 16.363], [2.256, 10.73, 14.263], [4.427, -0.007, 9.864], [4.349, 1.328, 12.171], [6.527, 2.843, 12.166], [6.468, 4.358, 9.829], [4.362, -0.128, 14.289], [4.359, 1.414, 16.426], [6.521, 2.906, 16.449], [6.508, 4.375, 14.332], [4.224, 5.982, 9.984], [4.37, 7.417, 12.115], [6.447, 9.134, 12.017], [6.521, 10.693, 9.846], [4.369, 5.831, 14.161], [4.336, 7.546, 16.359], [6.527, 9.331, 16.43], [6.469, 10.745, 14.152], [8.74, 0.179, 18.574], [8.72, 1.726, 20.754], [2.181, 3.263, 20.801], [2.178, 4.682, 18.568], [8.72, 0.16, 22.919], [8.72, 1.717, 25.097], [2.182, 3.262, 25.139], [2.182, 4.816, 22.968], [8.72, 0.183, 27.283], [8.721, 1.714, 29.469], [2.181, 3.26, 29.529], [2.181, 4.793, 27.334], [8.722, 0.176, 31.647], [8.729, 1.709, 33.815], [2.194, 3.229, 33.889], [2.183, 4.811, 31.722], [8.725, 6.204, 18.682], [8.723, 7.891, 20.743], [2.18, 9.449, 20.743], [2.176, 10.965, 18.561], [8.719, 6.356, 22.932], [8.72, 7.887, 25.115], [2.182, 9.423, 25.129], [2.181, 10.952, 22.946], [8.72, 6.334, 27.278], [8.719, 7.886, 29.441], [2.182, 9.423, 29.473], [2.182, 10.973, 27.3], [8.718, 6.35, 31.612], [8.712, 7.892, 33.76], [2.213, 9.329, 33.754], [2.182, 10.966, 31.654], [4.34, 0.165, 18.57], [4.359, 1.723, 20.744], [6.538, 3.262, 20.797], [6.541, 4.699, 18.583], [4.36, 0.161, 22.911], [4.36, 1.716, 25.09], [6.539, 3.259, 25.121], [6.539, 4.816, 22.959], [4.36, 0.184, 27.274], [4.36, 1.72, 29.456], [6.541, 3.255, 29.478], [6.54, 4.795, 27.302], [4.359, 0.169, 31.62], [4.355, 1.693, 33.789], [6.533, 3.177, 33.738], [6.539, 4.815, 31.644], [4.354, 6.197, 18.662], [4.356, 7.89, 20.727], [6.54, 9.436, 20.758], [6.544, 11.014, 18.611], [4.361, 6.361, 22.928], [4.361, 7.884, 25.123], [6.539, 9.425, 25.152], [6.539, 10.949, 22.96], [4.361, 6.337, 27.298], [4.362, 7.884, 29.475], [6.54, 9.429, 29.524], [6.539, 10.972, 27.334], [4.363, 6.361, 31.665], [4.367, 7.812, 33.885], [6.509, 9.383, 33.905], [6.539, 10.962, 31.731]]}, "run_times": ["r²SCAN+rVV10 relaxation of a strained layer in VASP, 2 runs (4 to 32 atoms): 86 to 4,625 s each on 16 vCPUs (AMD EPYC).", "r²SCAN and HSE06 levels of a strained layer in VASP, 2 runs (4 to 32 atoms): 51 to 2,197 s each on 16 vCPUs (AMD EPYC).", "r²SCAN levels of a strained layer, without and with spin–orbit coupling, in VASP, 2 runs (4 to 32 atoms): 33 to 758 s each on 16 vCPUs (AMD EPYC).", "r²SCAN relaxation of the superlattice in VASP (128 atoms): 2,567 s on 60 vCPUs (Intel Xeon)."]}